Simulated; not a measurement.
{"formula": "Cd4SeS3", "space_group": "R3m", "property": "point defect", "of": {"defect": "S on Se's site"}, "method": {"name": "r²SCAN+rVV10 supercell at one k-point, searched from several starting structures in PBEsol, corrected for its size, and set against HSE06's band edges", "program": "VASP 6.6.1, with our DFT code for the band edges and the permittivity, and pydefect 0.10.1 for the correction", "known_error": "This sort of defect wasn't checked systematically, but donors' levels deeper than 0.1 eV were 0.4 eV from measured ones on average, and anion vacancies' 0.6 eV; formation energies were 0.5 eV off for Schottky and Frenkel pairs, nearly all in halides, and a like calculation of neutral oxygen vacancies was 0.8 eV off."}, "notes": ["Charges from +2 to −2 were calculated, in a supercell of 56 atoms whose images lie 11.1 Å apart. There, at one mean-value k-point, away from Γ, VASP relaxed 15 defect structures with PBEsol, and then, with r²SCAN+rVV10, the best at each charge that the defect held. A relaxation stops, often at its first step in the second functional, once it is predicted to gain under 4 meV more in the first or 8 meV in the second, and that gain is counted. One that runs out of steps may have up to 50 meV left. The size correction (after Kumagai and Oba) uses a static permittivity of 9.2.", "The remaining notes are on the crystal's structure and ground state.", "The gap in r²SCAN+rVV10 is typically 20 to 30% too narrow, by our tests."], "caution": "Some of these results are doubtful; see the notes after them.", "values": {"host_band_gap_eV": 1.71, "stable_charges": [0], "transition_levels": [], "formation_energy_with_fermi_level_at_valence_band_top_eV": {"+1": 0.37, "0": -0.07}, "formation_energy_with_fermi_level_in_mid_gap_eV": -0.07, "growth_for_these_energies": {"favours_the_defect": "most", "chemical_potentials_from_elements_at_0_K_eV": {"S": -0.12, "Se": 0.0}, "in_equilibrium_with": ["the phases into which the crystal would decompose, in its place", "solid CdS from the Materials Project"]}}, "structure": {"cell": {"a": 4.179, "c": 40.993}, "sites": [["Cd", "3a", 0, 0, 0], ["Cd", "3a", 0, 0, 0.2447], ["Cd", "3a", 0, 0, 0.4964], ["Cd", "3a", 0, 0, 0.7481], ["Se", "3a", 0, 0, 0.3091], ["S", "3a", 0, 0, 0.0617], ["S", "3a", 0, 0, 0.5582], ["S", "3a", 0, 0, 0.8099]], "relaxed_in": "r²SCAN+rVV10", "starting_structure": "a calculated one from the Alexandria database"}, "ground_state": {"method": "r²SCAN+rVV10", "program": "our DFT code", "energy_above_hull_meV_per_atom": 7, "magnetic_order": "none"}, "notes_on_the_results": {"notes": ["Aligned by the mean electrostatic potential, HSE06's valence-band top lies 0.31 eV below r²SCAN+rVV10's, and its conduction-band bottom 0.26 eV above r²SCAN+rVV10's, whose gap is 1.15 eV with the supercell's settings. Unless it is said below, a deep level stays put while those edges move, so its depth changes by that edge's shift.", "The defect is neutral at every Fermi level, with no level in the gap. No positive state was found to be stable in the gap (though the crossing (+1/0) lies only 0.44 eV inside the valence band).", "At a charge of 0, it has 4 Cd at 2.52 to 2.55 Å, where Se had 4 Cd at 2.61 to 2.64 Å.", "These energies put the crystal 7 meV per atom above its competing phases of other formulas, which is within the functional's error, so it is taken as level with them, which narrows the chemical potentials' range or fixes them.", "With the Fermi level at the valence-band top, the formation energy is 1.21 eV at a charge of +2. By these runs that charge is never stable, and in a larger cell the defect may not keep it.", "When neutral it costs about nothing, so it mixes freely with the host.", "At a charge of +1, where it isn't stable, the last carriers may be the band's own, which only so small a cell holds near the defect. An electron that might trap itself beside it wasn't sought. Only the nearest neighbours are listed, so longer bonds may be left out.", "The remaining notes are on the crystal's structure and ground state.", "Another structure of this formula, one from Alexandria in space group Pmn2_1, lies 5 meV per atom below the crystal."]}, "run_times": {"this_property": ["Our DFT code, r²SCAN single point, 2 runs (8 atoms): 6 s (64 k-points) and 13 s (196 k-points) on 4 vCPUs (AMD EPYC).", "Our DFT code, r²SCAN single point with band energies, 3 runs (8 atoms): from 8 s (64 k-points, bands at 7 k-points) to 15 s (64 k-points, bands at 41 k-points) on 4 vCPUs (AMD EPYC), summing to 33 s.", "Our DFT code, HSE06 single point (8 atoms, 100 k-points): 40 s on 16 vCPUs (AMD EPYC).", "Our DFT code, r²SCAN DFPT Γ-point phonons, permittivity and Born charges with their ground state (8 atoms, 128 k-points, 432-point k-mesh for the density and further k-points of its own for the field's response): 83 s on 16 vCPUs (AMD EPYC).", "pydefect, finite-size charge corrections, 15 runs: 2 to 3 s each on 4 vCPUs, summing to 35 s.", "Its runs, timed or not, include those on the perfect crystal, and any on an element, but not those behind its hull of competing phases."]}}